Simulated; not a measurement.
{"formula": "Ho2Au", "space_group": "Pnma", "property": "Mössbauer parameters", "of": {"nucleus": "197Au"}, "method": {"name": "r²SCAN", "program": "our DFT code", "known_error": "Those of linear gold(I) were 11 to 38% too small, and those of square-planar gold(III) up to 1.9 mm/s off, most of all where the measured one is near zero."}, "notes": ["Spin–orbit coupling is left out, which can move the gradients at and beside Au. In our tests it moved some heavy elements' by next to nothing, and Bi's in Bi₂Se₃ by over half.", "Where the asymmetry is near 1, the signs and Vzz's axis say little.", "The line was fitted to shifts from −1.47 to +2.45 mm/s, so one outside that range may be further off.", "The remaining notes are on the crystal's structure and ground state.", "Ho is calculated as trivalent, with its 4f electrons held in the core, so their moment and levels are left out. Its PAW file is pslibrary's, regenerated with an added f projector that was set by agreement with VASP.", "The ground state's values with spin–orbit coupling are our DFT code's without it, plus the changes that VASP finds in r²SCAN, since our DFT code can't add it with our PAW files that hold 4f electrons in the core."], "values": {"sites": {"Au": {"isomer_shift_mm_per_s": null, "quadrupole_splitting_mm_per_s": -2.03, "Vzz_1e21_V_per_m2": -17.3, "asymmetry": 0.82, "Vzz_axis": "along b"}}}, "structure": {"cell": {"a": 7.036, "b": 4.922, "c": 8.818}, "sites": [["Ho", "4c", 0.0114, 0.25, 0.175], ["Ho", "4c", 0.1482, 0.25, 0.583], ["Au", "4c", 0.2428, 0.25, 0.9037]], "relaxed_in": "r²SCAN", "starting_structure": "a measured one from the Crystallography Open Database"}, "ground_state": {"method": "r²SCAN", "program": "our DFT code", "energy_above_hull_meV_per_atom": null, "magnetic_order_without_4f_moments": "none"}, "notes_on_the_results": {"notes": ["The parameters are for atoms at rest. Velocities are for the γ ray of 77.3 keV. The splitting has the sign of eQVzz, for the ground level's tabulated quadrupole moment Q of +547 mb (Stone, IAEA, INDC(NDS)-0833, 2021).", "At Au the isomer shift comes out as +6.55 mm/s.", "By Löwdin's projections in our DFT code, Au's d orbitals hold 9.48 electrons, and dxy + dx²−y² − (dxz + dyz)/2 − dz² is +0.01, with z along the axis of Vzz. These counts move charge from anions to cations, so they compare only between sites with like neighbours, and to about 0.03 electron. A positive imbalance makes Vzz more positive, but uneven p orbitals, which aren't counted, often outweigh it.", "The isomer shift is against a source in Pt, from the density at the nucleus by a straight line that is fitted to the measured shifts of 12 sites. It misses those by nearly a fifth of their range, so the shift isn't given as a value. Any hyperfine field from the 4f moments of Ho is left out.", "The remaining notes are on the crystal's structure and ground state.", "We don't give the energy above the hull, which is in doubt."]}, "run_times": {"this_property": ["Our DFT code, r²SCAN single point with electric field gradients (12 atoms, 630 k-points): 1.7 min on 4 vCPUs (Intel Xeon).", "Our DFT code, r²SCAN single point with electric field gradients on a coarser k-mesh as a check (12 atoms, 280 k-points): 49 s on 4 vCPUs (Intel Xeon).", "Our DFT code, r²SCAN single point (12 atoms, 280 k-points): 59 s on 4 vCPUs (AMD EPYC).", "Together these used 14 vCPU-minutes."]}}